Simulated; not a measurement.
{"formula": "Y2Cu2Au", "space_group": "C2/m", "property": "Mössbauer parameters", "of": {"nucleus": "197Au"}, "method": {"name": "r²SCAN", "program": "dft", "known_error": "Those of linear gold(I) were 11 to 38% too small, and those of square-planar gold(III) up to 1.9 mm/s off, most of all where the measured one is near zero."}, "notes": ["Spin–orbit coupling is left out, which can move the gradients at and beside Au. In our tests it moved some heavy elements' by next to nothing, and Bi's in Bi₂Se₃ by over half.", "Where the asymmetry is near 1, the signs and Vzz's axis say little.", "The line was fitted to shifts from −1.47 to +2.45 mm/s, so one outside that range may be further off."], "structure": {"cell": {"a": 10.338, "b": 4.082, "c": 10.698, "beta": 114.05}, "sites": [["Y", "4i", 0.0132, 0, 0.3396], ["Y", "4i", 0.19, 0, 0.1106], ["Cu", "4i", 0.3687, 0, 0.446], ["Cu", "4i", 0.4751, 0, 0.1061], ["Au", "4i", 0.283, 0, 0.6699]], "relaxed_in": "r²SCAN", "starting_structure": "a calculated one from the Alexandria database"}, "values": {"sites": {"Au": {"isomer_shift_mm_per_s": null, "quadrupole_splitting_mm_per_s": -2.18, "Vzz_1e21_V_per_m2": -18.3, "asymmetry": 0.89, "Vzz_axis": "towards a neighbouring Cu"}}}, "ground_state": {"method": "r²SCAN", "program": "dft", "energy_above_hull_meV_per_atom": 78, "magnetic_order": "none"}, "notes_on_the_results": {"notes": ["The parameters are for atoms at rest. Velocities are for the γ ray of 77.3 keV. The splitting has the sign of eQVzz, for the ground level's tabulated quadrupole moment Q of +547 mb (Stone, IAEA, INDC(NDS)-0833, 2021).", "At Au the isomer shift comes out as +6.33 mm/s.", "By Löwdin's projections in the DFT code, Au's d orbitals hold 9.61 electrons, and dxy + dx²−y² − (dxz + dyz)/2 − dz² is 0.00, with z along the axis of Vzz. These counts move charge from anions to cations, so they compare only between sites with like neighbours, and to about 0.03 electron. A positive imbalance makes Vzz more positive, but uneven p orbitals, which aren't counted, often outweigh it.", "The isomer shift is against a source in Pt, from the density at the nucleus by a straight line that is fitted to the measured shifts of 12 sites. It misses those by nearly a fifth of their range, so the shift isn't given as a value."]}, "run_times": {"this_property": ["r²SCAN single point with electric field gradients (10 atoms, 2,100 k-points): 99 s on 16 vCPUs (Intel Xeon).", "r²SCAN single point with electric field gradients on a coarser k-mesh as a check (10 atoms, 960 k-points): 2.1 min on 4 vCPUs (Intel Xeon).", "r²SCAN single point (10 atoms, 480 k-points): 17 s on 16 vCPUs (Intel Xeon).", "Together these used 39 vCPU-minutes."]}}